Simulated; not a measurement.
{"formula": "Pd4CuAg3", "space_group": "I4/mmm", "property": "Bader charges", "method": {"name": "r²SCAN, with Bader's analysis of the density", "program": "our DFT code", "known_error": "In our tests on over 100 crystals, our DFT code's and VASP's mean charges of an element differed by 0.01 e in the median, and by about 0.3 e at most, in perchlorates, where our DFT code's match a calculation with all the electrons."}, "notes": ["A Bader charge is not an oxidation state: in a salt it's usually smaller, and in an alloy it also counts how the atoms share the space.", "Our own script averages the atoms' charges, and gives any maximum of the density on a bond between two like atoms of a non-metal or metalloid to those atoms.", "Electrons between the atoms, as in an electride, count as an atom's unless the density has a maximum there."], "structure": {"cell": {"a": 3.945, "c": 15.77}, "sites": [["Pd", "8g", 0, 0.5, 0.1203], ["Cu", "2a", 0, 0, 0], ["Ag", "2b", 0, 0, 0.5], ["Ag", "4e", 0, 0, 0.2499]], "relaxed_in": "r²SCAN", "starting_structure": "a calculated one from the Alexandria database"}, "values": {"mean_charges_e": {"Pd": -0.16, "Cu": 0.28, "Ag": 0.12}, "mean_basin_volumes_Å3": {"Pd": 16.2, "Cu": 11.8, "Ag": 15.3}}, "ground_state": {"method": "r²SCAN", "program": "our DFT code", "energy_above_hull_meV_per_atom": 38, "magnetic_order": "none"}, "run_times": {"this_property": ["Our DFT code, r²SCAN single point with Bader charges (8 atoms, 800 k-points): 23 s on 4 vCPUs (AMD EPYC)."]}}